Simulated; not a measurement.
{"material": "a (001) superlattice of perovskite SrTiO₃ and SrHfO₃, with 1 and 1 planes of cations in turn, stress-free", "wanted": "its permittivity, soft modes and gap, as a capacitor's dielectric", "series": ["a (001) superlattice of perovskite SrTiO₃ and another oxide, with 1 and 1 planes of cations in turn, stress-free: that oxide changes", "a (hkl) superlattice of perovskite SrTiO₃ and SrHfO₃, with 1 and 1 planes of cations in turn, stress-free: the layers' plane changes", "a (001) superlattice of perovskite SrTiO₃ and SrHfO₃, stress-free: the number of planes of each changes"], "method": "Plane-wave PAW DFT in VASP 6.6.1 (a patched build, r10), at 0 K and without spin, in a neutral periodic cell, Sr₈Ti₄Hf₄O₂₄. It has a cutoff of 600 eV, mostly the GW potentials, a correction for Pulay stress, and 8 k-points, moved a quarter of a step off Γ. The learned potential PET-MAD searched for distortions from 34 shaken starts, and PBEsol relaxed its lowest 3 minima and went on from the lowest. Each functional relaxed the atoms and the lattice itself, and went on downhill wherever a vibration at Γ was unstable, alone or with a strain, whose stiffness was taken from the learned potential. So only distortions with this cell's period were tried. Force constants are by central differences: along all 117 directions in PBEsol, and along the soft and polar ones (16 in r²SCAN+rVV10 and 17 in the LDA) in the others, with PBEsol's between the rest. Optical permittivities and Born charges are by perturbation theory, which VASP doesn't have for meta-GGAs. So each permittivity that is labelled r²SCAN+rVV10 has that functional's structure and forces, but PBEsol's optical part and Born charges on that structure. For fields of 1 MV/cm, the atoms are relaxed at fixed strain under the field's forces on their zero-field Born charges, with the symmetry that the field leaves. Gaps are on a finer mesh through Γ. A hybrid's is for the r²SCAN+rVV10 structure, as PBEsol's gap there plus the hybrid's change from it on a coarse mesh. The dielectric-dependent hybrid is PBE0 with its share of exact exchange set to 1 over PBEsol's mean optical permittivity there.", "definitions": "Permittivities are relative and at fixed strain, for one domain with classical ions at 0 K, and have no part from moving walls, hopping defects or carriers. a, b and c are the conventional axes of the ideal perovskite structure, as this cell deforms them. Where it shears them, values along a, b and c are along the three perpendicular directions that lie nearest to them. A mean is a third of the trace. A numerical range is for every force constant being 0.1 eV/Å² stiffer or softer, and a permittivity is given as over a value where a direction that carries a dipole is too flat to resolve. The permittivity between two fields is the change in electric displacement over the change in field, each applied to the relaxed cell. An axis's soft mode is the lowest transverse vibration that gives at least a tenth of the ions' permittivity along it, or else the one that gives most. Where several give about a tenth, a slight change in the forces can change which that is. A negative frequency is an imaginary one. A polar distortion is one that allows a polarisation which the ions on their ideal sites wouldn't, and may be only a dopant's off-centring. Shifts are from the nearest ideal sites, less the anions' mean shift. Their polarisation has no part from the electrons, and includes that of the atoms that move around a dopant or vacancy, which isn't ferroelectricity. Space groups hold within 0.012 Å, and coordinations are Hoppe's effective ones. A cell's framework is the bonds of the cations on Ti's sites, up to 1.3 times each one's mean length. The cell counts as its phase while it keeps most of the ideal framework's bonds, gains few others, and keeps roughly its shape, so it may be tilted, distorted, or rebuilt around a dopant.", "known_errors": ["Against measurements, where the first method is judged by marks that were set beforehand. In these checks alone, a cell with any polar distortion counts as having a 1/ε of 0, since none of the measured crystals is ferroelectric.", "1/ε of titanates and KTaO₃ at room temperature, in r²SCAN+rVV10, PBEsol and the LDA: 5 values are off by a mean 46%, 61% and 32%, or with signs −43%, −61% and −12% (mark 20%). That misses. Scored again afterwards, with each polar cell's own permittivity: 5 values are off by a mean 36%, 42% and 32%, or with signs −33%, −41% and −12%.", "1/ε of rutile, titanates and BaZrO₃ under 50 K, in r²SCAN+rVV10, PBEsol and the LDA: 6 values are off by a mean 32%, 49% and 31%, or with signs −27%, −49% and −2.7% (mark 20%). That misses.", "1/ε between undoped oxides or their axes, in r²SCAN+rVV10, PBEsol and the LDA: 20 changes are off by 23%, 24% and 26% of their mean size (mark 50%); the sign is right in 20, 20 and 20 of 20 (mark 80%). That passes. Scored again afterwards, with each polar cell's own permittivity: 20 changes are off by 24%, 26% and 26% of their mean size; the sign is right in 20, 19 and 20 of 20.", "Whether a crystal, alloy or strained film is ferroelectric when cold, in r²SCAN+rVV10, PBEsol and the LDA: it's right in 17, 15 and 17 of 19 (mark 80%). That passes.", "SrTiO₃'s permittivity between ±1 MV/cm at room temperature, from a fit that is probably extrapolated, and which of two directions in rutile a field lowers more, in r²SCAN+rVV10, PBEsol and the LDA: 1 value is off by 39%, 54% and 17%, or with signs 39%, 54% and 17% (mark 30%); the sign is right in 1, 1 and 1 of 1 (mark 100%). That misses.", "Undoped oxides' soft modes at room temperature, in r²SCAN+rVV10, PBEsol and the LDA: 11 values are off by a mean 17%, 27% and 15%, or with signs −14%, −27% and −9% (mark 15%). That misses.", "Undoped oxides' lattice constants at room temperature, in r²SCAN+rVV10, PBEsol and the LDA: 12 values are off by a mean 0.2%, 0.3% and 1.2%, or with signs −0.2%, −0.3% and −1.2% (mark 0.5%). That passes.", "Undoped oxides' optical permittivity, which for the first method is PBEsol's on its structure, in r²SCAN+rVV10, PBEsol and the LDA: 7 values are off by a mean 15%, 16% and 15%, or with signs 15%, 16% and 15% (mark 10%). That misses.", "Undoped oxides' gaps, mostly optical ones, in HSE06, the dielectric-dependent hybrid, r²SCAN+rVV10, PBEsol and the LDA: 18 values are off by a mean 8%, 6%, 29%, 42% and 40%, or with signs −2.6%, 3.0%, −29%, −42% and −40% (mark 10%); 11 changes are off by 38%, 20%, 38%, 48% and 43% of their mean size (mark 50%); the sign is right in 10, 11, 10, 9 and 10 of 11 (mark 80%). That passes.", "No superlattice has a check against measurements.", "Undoped SrTiO₃ is slightly ferroelectric here in r²SCAN+rVV10 and PBEsol, but not in the LDA, so a change that undoes this can raise its permittivity. The real crystal isn't polar even when cold, because of its ions' quantum motion, which is left out here.", "A ferroelectric cell's permittivity is that of one frozen domain. So a dopant or strain that makes it more polar can lower it here, and yet raise it at room temperature, by bringing the Curie point nearer. No such permittivity has a check against measurements.", "A finer k-mesh moved a soft mode's force constant by up to 0.1 eV/Å² in rutile, anatase and SrTiO₃, which is about 3% of a permittivity of 100, and 30% of one of 1,000. Equivalent axes can differ by as much. Four cases were repeated whole on finer meshes, which moved their gaps by under 1%.", "In the first 63 repeats in Quantum ESPRESSO, with other potentials, PBEsol's 1/ε differed by a median 3%. Soft crystals differed more: KTaO₃'s permittivity was about 330 here and 2,500 there, and BaO's 109 and 75.", "The learned potential slightly favours polar forms. Of the first 135 cells that were searched again from another seed, two ended lower, by 1 and 4 meV per formula unit. "], "doubts": ["Some of these results are doubtful; see the notes after them."], "static_permittivity_normal_to_the_layers": {"r²SCAN+rVV10": 43.2, "PBEsol": 49.2, "LDA": 47.0}, "static_permittivity_along_a_b_c": {"r²SCAN+rVV10": [53.6, 53.6, 43.2], "PBEsol": [49.3, 49.3, 49.1], "LDA": ["over 58", "over 58", 47.0]}, "mean_static_permittivity": {"r²SCAN+rVV10": 50.1, "PBEsol": 49.3, "LDA": "over 54"}, "principal_static_permittivities": {"r²SCAN+rVV10": [38.0, 47.1, 65.2], "PBEsol": [37.2, 53.5, 57.1], "LDA": [41.9, 59.9, "over 64"]}, "optical_permittivity_along_a_b_c": {"PBEsol on the r²SCAN+rVV10 structure": [5.05, 5.05, 5.2], "PBEsol": [5.01, 5.01, 5.17], "LDA": [5.14, 5.14, 5.25]}, "normal to the layers": {"static_permittivity's_numerical_range": {"r²SCAN+rVV10": [42.1, 44.6], "PBEsol": [47.4, 51.4], "LDA": [45.5, 48.9]}, "permittivity_between_fields_of_±1_MV_per_cm": {"r²SCAN+rVV10": 43.1, "PBEsol": 48.9, "LDA": 46.9}, "polarisation_gained_in_each_field_uC_per_cm2": {"r²SCAN+rVV10": [3.77, 3.69], "PBEsol": [4.28, 4.21], "LDA": [4.09, 4.03]}, "energy_stored_in_each_field_J_per_cm3": {"r²SCAN+rVV10": [1.88, 1.85], "PBEsol": [2.14, 2.09], "LDA": [2.04, 2.01]}}, "soft_mode_along_a_b_c_per_cm": {"r²SCAN+rVV10": [22, 22, 195], "PBEsol": [24, 24, 185], "LDA": [-12, -12, 189]}, "its_share_of_the_ions'_permittivity": {"r²SCAN+rVV10": [0.13, 0.13, 0.66], "PBEsol": [0.12, 0.12, 0.59], "LDA": [0.36, 0.36, 0.55]}, "the_cell's_lowest_and_highest_optical_vibration_per_cm": {"PBEsol": [24, 831]}, "gap_eV": {"r²SCAN+rVV10": 2.88, "PBEsol": 2.59, "LDA": 2.32, "HSE06": 4.02, "dielectric-dependent hybrid": 4.27}, "dielectric-dependent_hybrid's_share_of_exact_exchange": 0.196, "space_group": {"r²SCAN+rVV10": "Pc, with a polar distortion", "PBEsol": "Pc, with a polar distortion", "LDA": "Pc, with a polar distortion"}, "a_b_c_A": {"r²SCAN+rVV10": [3.987, 3.987, 4.002], "PBEsol": [3.988, 3.988, 3.989], "LDA": [3.942, 3.942, 3.965]}, "angles_deg": {"r²SCAN+rVV10": [90.1, 89.9, 90.0], "PBEsol": [90.1, 89.9, 90.0], "LDA": [90.1, 89.9, 89.9]}, "volume_per_formula_unit_A3": {"r²SCAN+rVV10": 63.62, "PBEsol": 63.46, "LDA": 61.59}, "mean_polar_shift_of_Ti_along_a_b_c_A": {"r²SCAN+rVV10": [-0.097, 0.097, 0.005], "PBEsol": [-0.112, 0.112, 0.011], "LDA": [-0.085, 0.085, 0.008]}, "polarisation_of_the_ions'_shifts_by_formal_charges_uC_per_cm2": {"r²SCAN+rVV10": 12.3, "PBEsol": 14.9, "LDA": 11.6}, "mean_angle_at_the_anions_that_join_octahedra_deg": {"r²SCAN+rVV10": 164.6, "PBEsol": 162.9, "LDA": 163.0}, "what_explains_them_in_r²SCAN+rVV10": {"by_element": {"Sr": {"mean_bond_A": 2.727, "shortest_bond_A": 2.522, "coordination": 10.0, "largest_shift_A": 0.14, "mean_PBEsol_born_charge_along_a_b_c_e": [2.5, 2.5, 2.6]}, "Ti": {"mean_bond_A": 1.949, "shortest_bond_A": 1.883, "coordination": 5.5, "largest_shift_A": 0.14, "mean_PBEsol_born_charge_along_a_b_c_e": [6.25, 6.25, 6.09]}, "Hf": {"mean_bond_A": 2.062, "shortest_bond_A": 2.045, "coordination": 6.0, "largest_shift_A": 0.03, "mean_PBEsol_born_charge_along_a_b_c_e": [5.76, 5.76, 6.47]}, "O": {"largest_shift_A": 0.51, "mean_PBEsol_born_charge_along_a_b_c_e": [-2.84, -2.84, -2.96]}}, "framework's_bonds": {"ideal": 48, "lost": 0, "new": 0}, "valence_edge": {"over_the_mean_potential_at_the_oxygen_cores_eV": 121.84, "elements'_shares": {"O": 0.97}}, "conduction_edge": {"over_the_mean_potential_at_the_oxygen_cores_eV": 124.71, "elements'_shares": {"Ti": 0.88, "O": 0.09}}}, "changes": {"from": "perovskite SrTiO₃, stress-free", "1000 over the mean static permittivity": {"r²SCAN+rVV10": 18.4, "PBEsol": 17.2, "LDA": 14.4, "methods_agree_on_the_sign": "yes", "note": "In the LDA this change is only an estimate, since a direction in this cell is too flat to resolve. With a force constant of 0.02 eV/Å² there, 1000 over that cell's permittivity is 15.9, but it could be from 0 to 18.5."}, "the gap, in eV": {"r²SCAN+rVV10": 0.5, "PBEsol": 0.47, "LDA": 0.34, "HSE06": 0.53, "dielectric-dependent hybrid": 0.85, "methods_agree_on_the_sign": "yes"}}, "r²SCAN+rVV10_structure": {"cell_A": [[7.974, -0.001, 0.006], [-0.001, 7.974, -0.006], [0.006, -0.006, 8.005]], "fractional_positions": {"Sr": "0.9997 0.0037 0.0144; 0.9931 0.0043 0.4870; 0.9963 0.5003 0.0144; 0.9957 0.5069 0.4870; 0.4963 0.0003 0.0144; 0.4957 0.0069 0.4870; 0.4997 0.5037 0.0144; 0.4931 0.5043 0.4870", "Ti": "0.2404 0.2592 0.2504; 0.2408 0.7596 0.2504; 0.7408 0.2596 0.2504; 0.7404 0.7592 0.2504", "Hf": "0.2501 0.2501 0.7502; 0.2499 0.7499 0.7502; 0.7499 0.2499 0.7502; 0.7501 0.7501 0.7502", "O": "0.2399 0.2333 0.0092; 0.0050 0.2411 0.2623; 0.2589 0.9950 0.2623; 0.2690 0.2584 0.4905; 0.0008 0.3090 0.7364; 0.1910 0.9992 0.7364; 0.2667 0.7601 0.0092; 0.0050 0.7554 0.2374; 0.2446 0.4950 0.2374; 0.2416 0.7310 0.4905; 0.0008 0.6895 0.7623; 0.3105 0.4992 0.7623; 0.7667 0.2601 0.0092; 0.5050 0.2554 0.2374; 0.7446 0.9950 0.2374; 0.7416 0.2310 0.4905; 0.5008 0.1895 0.7623; 0.8105 0.9992 0.7623; 0.7399 0.7333 0.0092; 0.5050 0.7411 0.2623; 0.7589 0.4950 0.2623; 0.7690 0.7584 0.4905; 0.5008 0.8090 0.7364; 0.6910 0.4992 0.7364"}}, "notes_on_the_results": {"doubts": ["In r²SCAN+rVV10, PBEsol and the LDA the cell is polar, so its permittivity may be a frozen ferroelectric's, and far from that at room temperature.", "In r²SCAN+rVV10, PBEsol and the LDA a vibration is so flat that the space group, and the directions of any tilts or polarisation, aren't settled."]}, "run_times": ["a search with the learned potential PET-MAD, 3 runs (20 to 40 atoms): 61 to 218 s each on 16 vCPUs (AMD EPYC).", "PBEsol relaxation in VASP, 4 runs (40 atoms): 361 to 555 s each on 32 vCPUs (AMD EPYC, Intel Xeon).", "PBEsol forces on displaced atoms in VASP, 4 runs (40 atoms): 1,000 to 2,240 s each on 32 vCPUs (AMD EPYC, Intel Xeon).", "r²SCAN+rVV10 relaxation in VASP (40 atoms): 1,008 s on 32 vCPUs (AMD EPYC).", "PBEsol permittivity and Born charges by perturbation theory in VASP, 2 runs (40 atoms): 1,794 to 2,297 s each on 32 vCPUs (AMD EPYC, Intel Xeon).", "r²SCAN+rVV10 forces on displaced atoms in VASP, 3 runs (40 atoms): 1,055 to 1,545 s each on 32 vCPUs (AMD EPYC, Intel Xeon).", "r²SCAN+rVV10 relaxation under constant forces in VASP, 2 runs (40 atoms): 944 to 1,369 s each on 32 vCPUs (Intel Xeon).", "r²SCAN+rVV10 levels on a fine mesh in VASP (40 atoms): 642 s on 32 vCPUs (Intel Xeon).", "PBEsol relaxation under constant forces in VASP, 2 runs (40 atoms): 361 to 368 s each on 32 vCPUs (AMD EPYC).", "PBEsol levels on a fine mesh in VASP, 2 runs (40 atoms): 344 to 395 s each on 32 vCPUs (Intel Xeon).", "LDA relaxation in VASP (40 atoms): 355 s on 32 vCPUs (Intel Xeon).", "LDA forces on displaced atoms in VASP, 2 runs (40 atoms): 317 to 1,429 s each on 32 vCPUs (AMD EPYC).", "LDA permittivity and Born charges by perturbation theory in VASP (40 atoms): 2,108 s on 32 vCPUs (Intel Xeon).", "LDA relaxation under constant forces in VASP, 2 runs (40 atoms): 359 to 376 s each on 32 vCPUs (AMD EPYC).", "LDA levels on a fine mesh in VASP (40 atoms): 478 s on 32 vCPUs (Intel Xeon).", "HSE06 single point in VASP, 3 runs (20 to 40 atoms): 371 to 1,526 s each on 32 vCPUs (AMD EPYC).", "dielectric-dependent hybrid single point in VASP (40 atoms): 1,380 s on 32 vCPUs (AMD EPYC).", "PBEsol relaxation in VASP, 4 runs (20 atoms): 121 to 316 s each on 16 vCPUs (AMD EPYC, Intel Xeon).", "PBEsol forces on displaced atoms in VASP, 4 runs (20 atoms): 451 to 1,289 s each on 16 vCPUs (AMD EPYC, Intel Xeon).", "r²SCAN+rVV10 relaxation in VASP, 3 runs (20 atoms): 293 to 1,237 s each on 16 vCPUs (AMD EPYC).", "PBEsol permittivity and Born charges by perturbation theory in VASP, 2 runs (20 atoms): 544 to 1,308 s each on 16 vCPUs (AMD EPYC).", "r²SCAN+rVV10 forces on displaced atoms in VASP, 5 runs (20 atoms): 593 to 840 s each on 16 vCPUs (AMD EPYC).", "LDA relaxation in VASP, 2 runs (20 atoms): 301 to 856 s each on 16 vCPUs (AMD EPYC).", "LDA forces on displaced atoms in VASP, 5 runs (20 atoms): 120 to 584 s each on 16 vCPUs (AMD EPYC).", "PBEsol levels on a fine mesh in VASP, 2 runs (20 atoms): 176 to 229 s each on 16 vCPUs (AMD EPYC)."]}